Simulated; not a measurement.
{"formula": "NaVO(PO4)", "space_group": "Pnma", "property": "a calculation that gave no result", "of": {"calculation": "magnetocrystalline anisotropy", "settings": {"functional": "r2SCAN", "self-consistent": false}}, "method": {"name": "magnetocrystalline anisotropy, for the crystal as relaxed in r²SCAN+U (U = 1 eV on V)", "program": "dft"}, "notes": ["The remaining notes are on the crystal's structure and ground state.", "r²SCAN+U can choose the wrong magnetic order, or give one to a crystal that really has none.", "A U can give moments to a compound with one d electron that really has none, as it does the metal SrVO₃, and VO₂, whose ions really pair."], "structure": {"cell": {"a": 7.404, "b": 6.387, "c": 7.692}, "sites": [["Na", "4a", 0, 0, 0], ["V", "4c", 0.1726, 0.25, 0.2871], ["P", "4c", 0.3773, 0.25, 0.8933], ["O", "4c", 0.057, 0.25, 0.5081], ["O", "4c", 0.2168, 0.25, 0.022], ["O", "4c", 0.3925, 0.25, 0.3233], ["O", "8d", 0.1343, 0.5576, 0.2726]], "relaxed_in": "r²SCAN+U (U = 1 eV on V)", "starting_structure": "a calculated one from the Materials Project"}, "ground_state": {"method": "r²SCAN+U", "program": "dft", "energy_above_hull_meV_per_atom": 32, "magnetic_order": "antiferromagnetic"}, "notes_on_the_results": {"notes": ["The anisotropy is not settled, since the spins' response to spin–orbit coupling could not be solved in second variation. Self-consistent runs, which don't need that response, weren't made.", "The remaining notes are on the crystal's structure and ground state.", "The crystal lies 32 meV per atom above another structure of this formula, a measured one (COD 8104522) in space group P2_1/c."]}, "run_times": {"this_calculation": ["r²SCAN single point with force-theorem magnetic anisotropy, stopped by an error (32 atoms, 36 k-points, spin-polarised): 81 s on 16 vCPUs (AMD EPYC).", "r²SCAN single point (32 atoms, 36 k-points, spin-polarised): 38 s on 16 vCPUs (AMD EPYC).", "pymatgen, Ewald sums of magnetic dipoles: 1 s on 4 vCPUs (AMD EPYC).", "Together these used 32 vCPU-minutes."]}}